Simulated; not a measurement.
{"formula": "ErTaO4", "space_group": "C2/c", "property": "lattice thermal conductivity", "of": {"temperature_K": 600}, "method": {"name": "the phonons' Boltzmann equation with three-phonon, four-phonon and isotope scattering, and wave-like tunnelling between branches, on forces from r²SCAN", "program": "Our DFT code, phono3py 4.13 and FourPhonon 1.3, with our own scripts for the force constants", "known_error": "In our test of r²SCAN near 300 K on 7 crystals with such strongly damped phonons, it was typically a factor of 1.4 from the measured value, and mostly too low."}, "notes": ["The crystal is taken as perfectly ordered, and any mixing of its elements on one kind of site, as in a solid solution, would usually lower the conductivity, and greatly if their masses differ widely.", "The conductivity is a mean over directions, for the perfect lattice as it is at 0 K, whether or not that survives to this temperature.", "The force constants were fitted to the forces in 118 randomly displaced supercells, with Born charges found by perturbation theory in our DFT code with r²SCAN.", "The strongest bonds set the cubic forces' share, which says little of a loosely held atom.", "The carriers' medians are weighted by the heat that each mode carries, and that of the free path needn't be the product of the other two. These medians follow whichever modes still carry the heat, so more scattering can raise them.", "Branches are counted from the lowest at each wavevector.", "The phonons' mesh has 770 wavevectors, and a listed mode's share of the heat is that of all its equivalent wavevectors together. The modes nearest Γ also stand for the longer waves that the mesh misses, so their shares, and those of the lowest frequencies, depend on the mesh.", "Tunnelling between branches is in the conductivity, and is left out of the shares of the heat and of the medians.", "The 4f levels of Er, which scatter phonons and hold heat in a real crystal, are left out.", "An element's sites are numbered in the order in which the structure lists them.", "Wavevectors q are in the reciprocal axes of the conventional cell. After ≡ comes the shortest equivalent one.", "Our tests of these vibrations against measurement had no crystal with a partly filled 4f shell in the core.", "The values leave out spin–orbit coupling.", "The remaining notes are on the crystal's structure and ground state.", "Er is calculated as trivalent, with its 4f electrons held in the core, so their moment and levels are left out. Its PAW file is pslibrary's, regenerated with an added f projector that was set by agreement with VASP.", "The gap in r²SCAN is usually too narrow, but the 4f levels that are left out, above all Pr's and Tb's, can really lie inside a wide gap, and make the real one narrower still.", "The ground state's values with spin–orbit coupling are our DFT code's without it, plus the changes that VASP finds in r²SCAN, since our DFT code can't add it with our PAW files that hold 4f electrons in the core."], "caution": "Some of these results are doubtful; see the notes after them.", "structure": {"cell": {"a": 6.944, "b": 10.861, "c": 5.038, "beta": 130.93}, "sites": [["Er", "4e", 0, 0.1311, 0.25], ["Ta", "4e", 0, 0.603, 0.25], ["O", "8f", 0.1598, 0.289, 0.6605], ["O", "8f", 0.2452, 0.4687, 0.2148]], "relaxed_in": "r²SCAN", "starting_structure": "a calculated one from the Materials Project"}, "values": {"conductivity_W_per_m_K": 3.2, "conductivity_by_axis_W_per_m_K": {"a": 3.7, "b": 2.5, "c": 3.6}, "principal_conductivities_W_per_m_K": [2.5, 3.4, 3.7], "isotopically_pure_conductivity_W_per_m_K": 3.2, "conductivity_in_100_nm_grains_W_per_m_K": 2.7, "conductivity_by_axis_within_one_100_nm_grain_W_per_m_K": {"a": 3.2, "b": 2.1, "c": 3.1}, "frequency_below_which_heat_is_carried_in_100_nm_grains_cm-1": {"50%": 83, "90%": 416}, "percent_of_heat_by_the_lowest_three_branches_in_100_nm_grains": 58, "lattice_thermal_diffusivity_mm2_per_s": 1.0, "isochoric_heat_capacity_MJ_per_m3_K": 3.19, "heat_carriers": {"median_free_path_nm": 8.8, "median_speed_km_per_s": 2.7, "median_lifetime_ps": 3.1, "percent_of_heat_capacity_that_carries_half_the_heat": 1.2}, "frequency_below_which_heat_is_carried_cm-1": {"50%": 70, "90%": 384}, "percent_of_heat_by_frequency_cm-1": {"0 to 100": 64, "100 to 200": 17, "200 to 300": 5, "300 to 400": 5, "400 to 500": 3, "500 to 600": 2, "over 600": 5}, "percent_of_heat_by_branch": {"1": 16, "2": 27, "3": 23, "4": 1, "5": 3, "6": 4, "7 to 36": 27}, "modes_that_carry_the_most_heat": [{"branch": 3, "at": "q = (0, 0, 1/11)", "equivalent_wavevectors": 2, "frequency_cm-1": 44, "speed_km_per_s": 5.4, "lifetime_ps": 17, "percent_of_heat": 2.8}, {"branch": 3, "at": "q = (1/7, 0, 0)", "equivalent_wavevectors": 2, "frequency_cm-1": 52, "speed_km_per_s": 5.6, "lifetime_ps": 15, "percent_of_heat": 2.6}, {"branch": 3, "at": "q = (0, 1/5, 0)", "equivalent_wavevectors": 2, "frequency_cm-1": 31, "speed_km_per_s": 5.0, "lifetime_ps": 23, "percent_of_heat": 2.5}, {"branch": 2, "at": "q = (1/7, 0, −1/11)", "equivalent_wavevectors": 2, "frequency_cm-1": 25, "speed_km_per_s": 3.4, "lifetime_ps": 37, "percent_of_heat": 2.2}, {"branch": 2, "at": "q = (0, 0, 1/11)", "equivalent_wavevectors": 2, "frequency_cm-1": 25, "speed_km_per_s": 3.1, "lifetime_ps": 35, "percent_of_heat": 1.9}, {"branch": 2, "at": "q = (1/7, 1/5, −1/11)", "equivalent_wavevectors": 4, "frequency_cm-1": 29, "speed_km_per_s": 3.0, "lifetime_ps": 25, "percent_of_heat": 1.9}, {"branch": 3, "at": "q = (1/7, 1/5, 0)", "equivalent_wavevectors": 4, "frequency_cm-1": 57, "speed_km_per_s": 5.1, "lifetime_ps": 7.0, "percent_of_heat": 1.7}, {"branch": 2, "at": "q = (0, 1/5, 1/11)", "equivalent_wavevectors": 4, "frequency_cm-1": 30, "speed_km_per_s": 2.9, "lifetime_ps": 21, "percent_of_heat": 1.6}], "heat_capacity_weighted_anharmonic_linewidth_percent_of_frequency": 4.7, "cubic_forces_at_classical_thermal_displacements_percent_of_harmonic": 20, "four_phonon_percent_of_heat_carrying_phonons_scattering": 10, "tunnelling_percent_of_conductivity": 18}, "ground_state": {"method": "r²SCAN", "program": "our DFT code", "energy_above_hull_meV_per_atom": 0, "magnetic_order_without_4f_moments": "none"}, "notes_on_the_results": {"notes": ["The direction of the lowest principal value lies along b.", "The conductivity would be 9% higher without four-phonon scattering, and unchanged in the relaxation-time approximation.", "Our own correction for the longest sound waves, which phono3py's mesh samples poorly, gives 10% of the conductivity.", "The grains' walls are taken to scatter every phonon. The conductivity in grains includes 0.58 W/(m K) of tunnelling, which was calculated again with the walls' scattering added to the modes' widths. The values by axis within one grain include tunnelling.", "Tunnelling isn't calculated again for the mean values without four-phonon scattering and with one isotope of each element, but is held at 0.58 W/(m K).", "By the fitted force constants, the lowest optical mode at Γ is 108 cm⁻¹, moving the atoms mostly along b, with 52% of its kinetic energy on Ta and 39% on Er; and the lowest mode of the waves that double the cell, at the zone-boundary point q = (1, 0, 0) ≡ (0, 1, 0), is 63 cm⁻¹, with 57% of its kinetic energy on Ta, 31% on Er and 12% on O (10% on O2). A mode can be low because its atoms are heavy, so these shares needn't show which atom is held most loosely.", "At 600 K its phonons are strongly damped. Heat then also shifts their frequencies, which is left out, and can change the value by a third or more.", "A separate calculation of its harmonic spectrum, by frozen waves, found no imaginary mode at its own wavevectors."]}, "run_times": {"this_property": ["Drawing of randomly displaced supercells: 2 s on 4 vCPUs (AMD EPYC).", "Our DFT code, r²SCAN single point, 108 runs: from 8 s (36 atoms, 4 k-points) to 27 s (60 atoms, 6 k-points) on 4 vCPUs (AMD EPYC), summing to 34 min.", "Our DFT code, r²SCAN single point, 14 runs (60 atoms): from 9 s (2×2×2 k-mesh) to 15 s (12 k-points) on 16 vCPUs, summing to 2.6 min.", "Our DFT code, r²SCAN DFPT permittivity and Born charges with their ground state (12 atoms, 75 k-points, 144-point k-mesh for the field's response in a reduced basis, 672-point k-mesh for the sum of the electric susceptibility): 1.8 min on 16 vCPUs (AMD EPYC).", "phono3py and FourPhonon, phonon Boltzmann transport with three-phonon scattering and randomly sampled four-phonon processes, after a fit of force constants to given forces (12 atoms, 770 three-phonon q-points): 8.5 min on 16 vCPUs (AMD EPYC).", "Together these used 5.7 vCPU-hours."]}}